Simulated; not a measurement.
{"formula": "LiMnAs2O7", "space_group": "P1", "property": "Bader charges", "method": {"name": "r²SCAN+U (U = 1.7 eV on Mn), with Bader's analysis of the density", "program": "our DFT code", "known_error": "In our tests on over 100 crystals, our DFT code's and VASP's mean charges of an element differed by 0.01 e in the median, and by about 0.3 e at most, in perchlorates, where our DFT code's match a calculation with all the electrons."}, "notes": ["Sites are numbered by element in the order of the structure's list, and are given only where an element's atoms differ by 0.05 e or more.", "A Bader charge is not an oxidation state: in a salt it's usually smaller, and in an alloy it also counts how the atoms share the space.", "Our own script averages the atoms' charges, and gives any maximum of the density on a bond between two like atoms of a non-metal or metalloid to those atoms.", "The remaining notes are on the crystal's structure and ground state.", "In our tests on oxides, the gap in r²SCAN with a U missed measured ones by 0.5 eV on average, and was about as often too wide as too narrow.", "r²SCAN+U can choose the wrong magnetic order, or give one to a crystal that really has none."], "structure": {"cell": {"a": 4.731, "b": 5.205, "c": 5.475, "alpha": 103.83, "beta": 95.24, "gamma": 99.9}, "sites": [["Li", "1a", 0, 0, 0], ["Mn", "1a", 0.0242, 0.3341, 0.5841], ["As", "1a", 0.4382, 0.8825, 0.4538], ["As", "1a", 0.625, 0.436, 0.0152], ["O", "1a", 0.2094, 0.0641, 0.3595], ["O", "1a", 0.3069, 0.6413, 0.5863], ["O", "1a", 0.3055, 0.2428, 0.8767], ["O", "1a", 0.548, 0.7498, 0.1644], ["O", "1a", 0.7524, 0.0463, 0.6428], ["O", "1a", 0.8036, 0.307, 0.2157], ["O", "1a", 0.8525, 0.5695, 0.832]], "relaxed_in": "r²SCAN+U (U = 1.7 eV on Mn)", "starting_structure": "a calculated one from the Alexandria database"}, "values": {"mean_charges_e": {"Li": 0.92, "Mn": 1.94, "As": 2.87, "O": -1.23}, "charges_of_unlike_sites_e": {"O1": -1.22, "O2": -1.21, "O3": -1.26, "O4": -1.24, "O5": -1.21, "O6": -1.27, "O7": -1.19}, "mean_basin_volumes_Å3": {"Li": 3.4, "Mn": 7.9, "As": 7.4, "O": 14.5}}, "ground_state": {"method": "r²SCAN+U", "program": "our DFT code", "energy_above_hull_meV_per_atom": 14, "magnetic_order": "antiferromagnetic"}, "run_times": {"this_property": ["Our DFT code, r²SCAN+U single point with Bader charges (22 atoms, 168 k-points, spin-polarised): 37 s on 16 vCPUs (AMD EPYC)."]}}